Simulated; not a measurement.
{"formula": "V6AuGa", "space_group": "Pm-3", "property": "plasma frequency and Fermi velocity", "method": {"name": "r²SCAN", "program": "The DFT code and BoltzTraP2 26.3.1", "known_error": "In our tests on 28 metals, its plasma frequencies missed the measured ones by 13% in the median and were mostly too high, most of all in the magnets Fe and FeSn, at 1.7 and 2.6 times the measured."}, "notes": ["BoltzTraP2 interpolated the bands from 892 irreducible k-points. The sums over the Fermi surface are at 300 K, without spin–orbit coupling, averaged over magnetic domains. The plasma frequency is Drude's, unscreened. All electrons are taken to have one mean free path λ, which isn't calculated. Correlations that make electrons heavier are left out.", "These are the figures of the magnetic order that is given, and can change much with that order.", "The remaining notes are on the crystal's structure and ground state.", "r²SCAN can give a metal moments that are too large, or that the real one lacks, and can choose the wrong order."], "caution": "The crystal's structure or ground state is in some doubt; see the notes after the results.", "values": {"plasma_frequency_eV": 2.06, "rms_fermi_velocity_1e5_m_per_s": 1.41, "resistivity_times_mean_free_path_1e-16_ohm_m2": 17.8}, "structure": {"cell": {"a": 4.845}, "sites": [["V", "6f", 0.2522, 0, 0.5], ["Au", "1a", 0, 0, 0], ["Ga", "1b", 0.5, 0.5, 0.5]], "relaxed_in": "r²SCAN", "starting_structure": "a calculated one from the Open Quantum Materials Database"}, "ground_state": {"method": "r²SCAN", "program": "dft", "energy_above_hull_meV_per_atom": 16, "magnetic_order": "antiferromagnetic"}, "notes_on_the_results": {"notes": ["On their own k-mesh, these sums have 1.16 states per eV and atom at the Fermi level.", "The remaining notes are on the crystal's structure and ground state.", "In its magnetic order, a distortion strains the crystal by up to 1.1% and shifts atoms by up to 0.03 Å, which is averaged out in the structure that is given."]}, "run_times": {"this_property": ["r²SCAN single point with band energies, 5 runs (8 atoms, 864 k-points, spin-polarised): from 25 s (bands at 120 k-points) to 41 s (bands at 342 k-points) on 16 vCPUs (AMD EPYC), summing to 3.0 min.", "BoltzTraP2, band interpolation and Boltzmann transport, 3 runs (8 atoms, 10 bands): from 7 s (120 irreducible k-points) to 12 s (892 irreducible k-points) on 4 vCPUs (AMD EPYC), summing to 26 s.", "Together these used 49 vCPU-minutes."]}}